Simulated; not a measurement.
{"property": "core-level binding energies and their shifts (XPS)", "molecule": "Ta(NMe2)5", "molecule_name": "pentakis(dimethylamido)tantalum", "structure_from": "One conformer of a single free molecule, which r²SCAN+rVV10 in our DFT code relaxed from the learned potential OrbMol's. Some such vapours are largely dimers, and some of these compounds may never have been made.", "series": ["Core levels of compounds of Ta, as free molecules, changing the ligands"], "definition": "A binding energy is the energy that takes one electron out of that atom's core shell, with the other electrons relaxed and the nuclei held, as in the main line of an X-ray photoelectron spectrum (XPS). It counts from the vacuum level. A shift is this line less the other, so that a positive one is a higher binding energy. Its initial-state part is the change in the depth of the shell's Kohn–Sham level without a hole, and its final-state part is the rest, which is negative where the hole is better screened. Satellites, multiplets and vibrations are left out.", "method": "Plane-wave PAW DFT in VASP 6.6.1, in r²SCAN, HSE06, RPBE and PBEsol, all on that one structure, with a cutoff of 450 eV, real-space projectors, Gaussian smearing of 0.05 eV and a cube 18 Å wide, with the Coulomb kernel cut off. The PAW files are Ta_pv, C, N_GW and H. Each energy is the difference of two self-consistent total energies, with and without the hole (ΔSCF). The hole is spherical and has no spin, and the rest of the core is frozen. The runs have no spin. The electron leaves the molecule. With a hole the bands' fillings are held, with few or no empty bands, so VASP's warnings of too few bands and of their order are expected. The energy is minimised until a step gains under 3 meV, or for at most 40 steps (twice, if those still gain over 30), in PBEsol from the ground state's orbitals, and then in each other functional from the last one's. That aims at the state which grows out of the ground state, though where the hole pulls an empty level down, electrons can drift into it. Charges are Bader's, from critic2, and count the hole's own. They're only a rough guide to a shift, since a hole makes its atom's basin swell, and the border between two atoms of one element moves easily.", "scale": "The calculation gives only differences, so each functional is made to match one measured line of each element, which no shift depends on: Ta 4f7/2 at 21.6 eV from the Fermi level in tantalum (as given by the X-Ray Data Booklet), with HSE06 made to match r²SCAN on TaCl5 gas instead; C 1s at 290.84 eV in CH4 gas (as given by Wang and Chong, 2025); N 1s at 405.52 eV in NH3 gas (as given by Jana and Herbert, 2023). ", "known_errors": "Our lab check was on free molecules. r²SCAN missed 90 measured shifts between two gases or two atoms of one by 0.14 eV on average, or 7% of their mean size (HSE06 by 0.16 eV, RPBE by 0.21 eV and PBEsol by 0.17 eV), and by 0.8 at most, and had the right sign in 86 of the 86 of 0.2 eV or more. That met our own marks. It didn't cover all of this molecule's elements. A transition metal's own line in a compound is less sure: r²SCAN missed 6 measured shifts of Ti, Cr, Fe and Co between gases by 0.45 eV on average, or 18% (HSE06 by 0.30 eV). The scale of Ta is set in a metallic crystal, and carries over to other materials less well. On such scales r²SCAN's binding energies of gases were off from measurements by -0.1 to +0.1 eV for Sn, -1.2 to -0.3 eV for Ti, -1.1 to -0.3 eV for Cr, +0.3 to +0.4 eV for Fe and +0.2 to +0.9 eV for Co (at most 0.3%), and no other element was tested. A distance between such a line and another element's has that error too, and shifts between like compounds should be surer. On the molecules by which we chose the PAW files, r²SCAN's shifts differed on average from those of all-electron PySCF, whose whole core relaxes, by 0.19 eV for Ta (6%; 3 molecules; 0.07 eV in the final-state part alone), 0.05 eV for C (1%; 10 molecules; 0.03 eV in the final-state part alone) and 0.04 eV for N (1%; 8 molecules; 0.02 eV in the final-state part alone). A line also depends on its structure: bonds 0.02 Å shorter moved one molecule's Hf 4f by 0.22 eV.", "lines": [{"line": "Ta 4f7/2", "atom": "Ta1", "which_is": "Ta bonded to 5 N", "atoms_like_it_with_itself": 1, "bond_lengths_ang": {"N": [1.98, 2.03, 2.03, 2.04, 2.04]}, "binding_energy_eV": {"r²SCAN": 29.38, "HSE06": 29.34, "RPBE": 29.01, "PBEsol": 28.9}, "shifts": [{"from": "free TaCl5's Ta bonded to 5 Cl", "eV": {"r²SCAN": -4.47, "HSE06": -4.51, "RPBE": -4.3, "PBEsol": -4.35}, "initial-state_part_in_r²SCAN_eV": -4.01, "final-state_part_in_r²SCAN_eV": -0.46}], "in_r²SCAN": {"bader_charge_without_and_with_the_hole_e": [2.55, 2.25]}}, {"line": "C 1s", "atom": "C2", "which_is": "C bonded to 3 H and N", "atoms_like_it_with_itself": 10, "bond_lengths_ang": {"H": [1.09, 1.1, 1.1], "N": [1.44]}, "binding_energy_eV": {"r²SCAN": 290.64, "HSE06": 290.66, "RPBE": 290.56, "PBEsol": 290.62}, "shifts": [{"from": "free CH4's C bonded to 4 H", "eV": {"r²SCAN": -0.2, "HSE06": -0.18, "RPBE": -0.28, "PBEsol": -0.22}, "initial-state_part_in_r²SCAN_eV": 0.83, "final-state_part_in_r²SCAN_eV": -1.03}], "in_r²SCAN": {"bader_charge_without_and_with_the_hole_e": [0.42, -0.72], "range_of_the_like_atoms'_initial-state_shifts_from_this_one_eV": [-0.08, 0.27]}}, {"line": "N 1s", "atom": "N3", "which_is": "N bonded to 2 C and Ta", "atoms_like_it_with_itself": 4, "bond_lengths_ang": {"C": [1.44, 1.45], "Ta": [2.03]}, "binding_energy_eV": {"r²SCAN": 402.74, "HSE06": 402.8, "RPBE": 402.69, "PBEsol": 402.92}, "shifts": [{"from": "free NH3's N bonded to 3 H", "eV": {"r²SCAN": -2.78, "HSE06": -2.72, "RPBE": -2.83, "PBEsol": -2.6}, "initial-state_part_in_r²SCAN_eV": -0.35, "final-state_part_in_r²SCAN_eV": -2.43}], "in_r²SCAN": {"bader_charge_without_and_with_the_hole_e": [-1.27, -1.2], "range_of_the_like_atoms'_initial-state_shifts_from_this_one_eV": [0.0, 0.07]}}, {"line": "N 1s", "atom": "N4", "which_is": "N bonded to 2 C and Ta", "atoms_like_it_with_itself": 1, "bond_lengths_ang": {"C": [1.45, 1.45], "Ta": [1.98]}, "binding_energy_eV": {"r²SCAN": 403.32, "HSE06": 403.38, "RPBE": 403.24, "PBEsol": 403.45}, "shifts": [{"from": "free NH3's N bonded to 3 H", "eV": {"r²SCAN": -2.2, "HSE06": -2.14, "RPBE": -2.28, "PBEsol": -2.07}, "initial-state_part_in_r²SCAN_eV": 0.24, "final-state_part_in_r²SCAN_eV": -2.44}], "in_r²SCAN": {"bader_charge_without_and_with_the_hole_e": [-1.29, -1.19]}}], "agreement_of_the_functionals": {"shifts_whose_sign_they_agree_on": 4, "shifts_whose_sign_they_disagree_on": 0, "their_mean_span": "0.19 eV, or 8% of the shifts' mean size"}, "structure": {"about": "In Å. The atoms with lines are numbered.", "atoms": ["Ta1 0.00 0.00 0.00", "C2 0.45 -3.00 -0.71", "N3 -0.63 0.60 1.83", "N4 0.70 1.57 -1.00", "C 0.12 1.55 2.62", "C -1.75 0.08 2.58", "H 0.47 1.13 3.57", "H 1.00 1.90 2.07", "H -0.50 2.43 2.86", "H -2.36 -0.58 1.95", "H -2.40 0.90 2.94", "H -1.43 -0.48 3.46", "C 2.85 -0.97 0.15", "N 1.69 -0.64 0.96", "C 1.90 -1.08 2.32", "H 3.75 -0.47 0.54", "H 2.71 -0.66 -0.89", "H 3.06 -2.05 0.15", "H 1.00 -0.93 2.91", "H 2.73 -0.55 2.79", "H 2.15 -2.15 2.35", "C -2.85 -1.05 -0.95", "N -1.96 0.02 -0.56", "C -2.73 1.23 -0.31", "H -2.31 -1.98 -1.05", "H -3.35 -0.83 -1.91", "H -3.65 -1.20 -0.21", "H -3.27 1.54 -1.22", "H -2.09 2.05 0.00", "H -3.49 1.08 0.47", "C 1.93 2.27 -0.68", "C 0.05 2.17 -2.15", "H 2.44 1.80 0.16", "H 1.73 3.32 -0.42", "H 2.62 2.26 -1.54", "H 0.69 2.11 -3.04", "H -0.89 1.66 -2.37", "H -0.16 3.23 -1.97", "C -0.16 -1.63 -2.57", "N 0.16 -1.66 -1.15", "H -0.43 -0.63 -2.89", "H 0.71 -1.95 -3.16", "H -0.99 -2.30 -2.83", "H -0.42 -3.67 -0.82", "H 1.26 -3.45 -1.31", "H 0.75 -3.00 0.33"]}, "run_times": ["the ground state of a molecule in VASP, in PBEsol and then RPBE and then r²SCAN and then HSE06 (46 atoms): 367 s on 16 vCPUs (Intel Xeon).", "a core hole of a molecule in VASP, in PBEsol and then RPBE and then r²SCAN and then HSE06, 4 runs (46 atoms): 325 to 363 s each on 16 vCPUs (Intel Xeon)."]}